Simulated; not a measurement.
{"formula": "Co3Ga2Ge2", "space_group": "Immm", "property": "surface energy and work function", "of": {"face": "(1 0 1)", "termination": "Ge, with Co at 0.51 Å beneath it as cut"}, "method": {"name": "r²SCAN on a slab", "program": "dft", "known_error": "In our r²SCAN tests on four faces of Fe and Ni, work functions were 0.25 to 1.0 eV too low, and Fe's mean surface energy matched measurement; other magnets' are untested."}, "notes": ["The slab was started in the crystal's magnetic order, and no other was tried at the face.", "The surface stress is rough: in our test on one face of a metal, it went from 0.8 to 1.9 N/m with the mesh and the thickness.", "The moments are sizes, for each element's outermost atoms, however deep those lie. Each is within a sphere whose radius is about 0.4 of its atom's shortest bond, so a change in that bond at the face changes the value by that alone.", "The slab is bare and stoichiometric. A learned potential (PET-OMat) chose its cut and starting positions, from which r²SCAN relaxed it. A reconstruction may have been missed, and no other thickness was tried.", "The remaining notes are on the crystal's structure and ground state.", "r²SCAN puts the magnetic metals Cr, Fe and Co too low in energy beside many of their compounds, so one that has been made can seem unstable, most of all where that element is among its competing phases.", "r²SCAN can give a metal moments that are too large, or that the real one lacks, and can choose the wrong order."], "structure": {"cell": {"a": 3.947, "b": 4.059, "c": 11.35}, "sites": [["Co", "2a", 0, 0, 0], ["Co", "4i", 0, 0, 0.2396], ["Ga", "4j", 0.5, 0, 0.3833], ["Ge", "4j", 0.5, 0, 0.1244]], "relaxed_in": "r²SCAN", "starting_structure": "a calculated one from the Alexandria database", "slab": {"atoms": 21, "thickness_A": 11.2, "surface_cell": {"a": 4.06, "b": 6.34, "gamma": 108.7}}}, "values": {"surface_energy_J_per_m2": 1.22, "work_function_eV": 4.81, "tensile_surface_stress_averaged_over_directions_N_per_m": 3.0, "outer_atoms_move_out_from_slab_middle_A": {"Ge": -0.01}, "moment_within_spheres_of_topmost_atoms_μB": {"Co": 1.34}, "their_moment_within_spheres_in_the_crystal_μB": {"Co": 0.81}}, "ground_state": {"method": "r²SCAN", "program": "dft", "energy_above_hull_meV_per_atom": 57, "magnetic_order": "ferromagnetic"}, "notes_on_the_results": {"notes": ["The cut breaks 16.4 Co–Ge (2.37 to 2.43 Å), 16.4 Ga–Ge (2.83 Å), 8.2 Co–Co (2.84 Å), 8.2 Co–Ga (2.56 Å) and 4.1 Ge–Ge (2.82 Å) bonds per nm², for the two new faces together."]}, "run_times": {"this_property": ["The learned potential PET-OMat, first guess at the structure, which DFT may not use (7 atoms): 9 s on 4 vCPUs (AMD EPYC).", "The learned potential PET-OMat, screening and relaxations of candidate slabs, 3 runs (at most 96 atoms): from 37 s (1 face) to 3.9 min (13 faces) on 16 vCPUs, summing to 5.6 min.", "r²SCAN relaxation in a fixed cell, 4 runs (spin-polarised, cell with vacuum): from 42 s (14 atoms, 90 k-points, 4 steps) to 2.0 min (21 atoms, 81 k-points, 7 steps) on 16 vCPUs (AMD EPYC), summing to 5.9 min.", "r²SCAN single point, 8 runs (spin-polarised): from 43 s (7 atoms, 3,528 k-points) to 90 s (21 atoms, 196 k-points, cell with vacuum) on 16 vCPUs (AMD EPYC), summing to 9.4 min.", "Together these used 5.6 vCPU-hours.", "These runs were for 4 cuts of its faces together."]}}